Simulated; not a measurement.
{"formula": "ZnZrO3", "space_group": "R-3c", "property": "large polarons", "method": {"name": "r²SCAN, by Fröhlich's model and Feynman's solution of it, from the band masses, the Born charges and the vibrations at Γ", "program": "dft", "known_error": "In our tests on six simple semiconductors and halides, the electrons' coupling lay within 20% of the value that follows from measurements in five (listed by Devreese, arXiv:cond-mat/0004497) and was half of it in CuCl (whose measured phonon we took from memory), and holes, edges of d or f bands and compounds of Pb, Bi or Po weren't tested."}, "notes": ["The remaining notes are on the crystal's structure and ground state.", "The gap in r²SCAN is typically 20 to 30% too narrow, by our tests."], "caution": "Some of these results are doubtful; see the notes after them.", "structure": {"cell": {"a": 5.346, "c": 14.573}, "sites": [["Zn", "6a", 0, 0, 0.25], ["Zr", "6b", 0, 0, 0], ["O", "18e", 0.3575, 0, 0.25]], "relaxed_in": "r²SCAN", "starting_structure": "a guess, made by putting other elements into a known structure and scaling its cell"}, "values": {"electron_frohlich_coupling": null, "electron_polaron_binding_meV": null, "electron_polaron_mass_m_e": null, "hole_frohlich_coupling": null, "hole_polaron_binding_meV": null, "hole_polaron_mass_m_e": null, "mean_longitudinal_polar_phonon_meV": null}, "ground_state": {"method": "r²SCAN", "program": "dft", "energy_above_hull_meV_per_atom": 98, "magnetic_order": "none"}, "notes_on_the_results": {"notes": ["A vibration at Γ is imaginary, at 41i cm⁻¹, so the crystal would distort. That vibration's kinetic energy is 58% Zn and 36% O. The model can't be solved with that vibration. ε∞, which doesn't depend on the vibrations, is 4.57."]}, "run_times": {"this_property": ["r²SCAN DFPT Γ-point phonons, permittivity and Born charges with their ground state (10 atoms, 108 k-points, further k-points of its own for the field's response): 16 s on 16 vCPUs (AMD EPYC).", "r²SCAN single point with band energies, 3 runs (10 atoms, 108 k-points): from 5 s (bands at 1 k-point) to 10 s (bands at 71 k-points) on 4 vCPUs (AMD EPYC), summing to 24 s.", "Together these used 5.9 vCPU-minutes."]}}